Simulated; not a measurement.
{"formula": "Ba2CaCuGa2F14", "space_group": "C2/c", "property": "effective masses", "method": {"name": "r²SCAN without spin–orbit coupling or phonons, as the bare bands' conductivity masses, averaged over each edge's carriers at 300 K", "program": "The DFT code and BoltzTraP2 26.3.1"}, "notes": ["A carrier's mass is the harmonic mean over directions.", "The distance to the next band is the least at one k-point, among the states within 0.1 eV of the edge.", "A density-of-states mass is that of one band with both spins which would hold as many carriers.", "Spin–orbit coupling splits a degenerate valence top, and can make the holes' density-of-states mass lighter.", "The moments are held in their order, which a real crystal may have lost at 300 K. Another order, even of nearly the same energy, can halve or double a heavy mass.", "Values are capped at 50 mₑ. A heavier mass is only rough, and the interpolation's noise can make it far too light.", "Coordinates of k are in the reciprocal axes of the conventional cell.", "The remaining notes are on the crystal's structure and ground state.", "r²SCAN can choose the wrong magnetic order, or give one to a crystal that really has none."], "caution": "Some of these results are doubtful; see the notes after them.", "values": {"electron_mass_mₑ": "over 50", "electron_masses_by_direction_mₑ": {"along b": 37, "along a": "over 50", "normal to the ab plane": "over 50"}, "electron_density_of_states_mass_mₑ": 14, "effective_density_of_conduction_states_at_300_K_per_cm3": 1.3e+21, "conduction_bottom_at": "zone-boundary point k = (1, 0, 0)", "distance_to_the_next_conduction_band_of_its_spin_eV": 0.0, "distance_to_the_conduction_bottom_of_the_other_spin_eV": 3.18, "hole_mass_mₑ": 50, "hole_masses_by_direction_mₑ": {"along b": 17, "at 2° from a": "over 50", "at 2° from the normal to the ab plane": "over 50"}, "hole_density_of_states_mass_mₑ": 14, "effective_density_of_valence_states_at_300_K_per_cm3": 1.4e+21, "valence_top_at": "zone-boundary point k = (1, 0, 0)", "distance_to_the_next_valence_band_of_its_spin_eV": 0.0, "distance_to_the_valence_top_of_the_other_spin_eV": 0.79}, "structure": {"cell": {"a": 13.759, "b": 5.327, "c": 14.685, "beta": 91.78}, "sites": [["Ba", "8f", 0.1908, 0.4356, 0.1206], ["Ca", "4e", 0, 0.9189, 0.25], ["Cu", "4a", 0, 0, 0], ["Ga", "8f", 0.1203, 0.4767, 0.3758], ["F", "8f", 0.0073, 0.4335, 0.6548], ["F", "8f", 0.0552, 0.059, 0.1158], ["F", "8f", 0.0846, 0.2933, 0.481], ["F", "8f", 0.1221, 0.2043, 0.2945], ["F", "8f", 0.1336, 0.2338, 0.9529], ["F", "8f", 0.1583, 0.3042, 0.7778], ["F", "8f", 0.2492, 0.0822, 0.5933]], "relaxed_in": "r²SCAN", "starting_structure": "a calculated one from the Materials Project"}, "ground_state": {"method": "r²SCAN", "program": "dft", "energy_above_hull_meV_per_atom": 0, "magnetic_order": "ferromagnetic", "kind_of_order_is_decided_in_this_method": false}, "notes_on_the_results": {"notes": ["Electrons, whose edge lies at the zone-boundary point k = (1, 0, 0): 37.2 mₑ along b, 260 along a and 1300 normal to the ab plane, with a harmonic mean of 95. Their density-of-states mass, that of one band with both spins which would hold as many carriers as all their valleys do, is 14.2 mₑ. At the edge's own wavevector, the next band of its spin lies 0.01 eV higher. Among the states within 0.1 eV of the edge, that vertical distance falls to zero. The other spin's edge lies about 3.18 eV higher.", "Holes, whose edge lies at the zone-boundary point k = (1, 0, 0): 17.3 mₑ along b, 450 at 2° from a and 6200 at 2° from the normal to the ab plane, with a harmonic mean of 49.7. Their density-of-states mass, that of one band with both spins which would hold as many carriers as all their valleys do, is 14.3 mₑ. Two bands of one spin meet at the edge, to within 5 meV. The other spin's edge lies about 0.79 eV lower.", "The gap of these bands, 1.77 eV, is well under HSE06's, 5.21, but HSE06 can overstate the gaps of such compounds, so either may be the nearer.", "The remaining notes are on the crystal's structure and ground state.", "The magnetic order is undecided, since the lowest states are too close to rank with confidence.", "Without a U, the gap in r²SCAN of a compound with moments on an open d shell can be several times too narrow."], "on_the_method": {"known_error": "We have no test on magnets or on bands as narrow as its electrons' and holes', whose masses depend strongly on the functional, and whose real carriers often hop as small polarons."}}, "run_times": {"this_property": ["r²SCAN single point with band energies, 7 runs (40 atoms, 80 k-points, spin-polarised): from 38 s (bands at 1 k-point) to 2.9 min (bands at 160 k-points) on 16 vCPUs (AMD EPYC), summing to 13 min.", "BoltzTraP2, band interpolation and Boltzmann transport (40 atoms, 4 bands, 35 irreducible k-points): 2 s on 4 vCPUs (AMD EPYC).", "Together these used 3.5 vCPU-hours."]}}